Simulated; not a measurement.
{"formula": "Mn2WSi", "space_group": "P4/mmm", "property": "relaxed structure and formation energy", "method": {"name": "r²SCAN", "program": "dft", "known_error": "On alloys and other crystals with few anions or none in our tests, it missed measured formation enthalpies by 0.05 eV per atom and volumes by 1.5% on average. Its competing phases and elements may have used any of our builds. Put on one zero, their energies agreed within 0.13 meV per atom in nine of ten, but about one magnetic run in fifty ended in another state."}, "notes": ["A learned potential took the relaxation's first steps, and DFT finished it. No distortion of lower symmetry was looked for, except any that an order of spins or orbitals brings, so the crystal may be unstable against one.", "The values with spin–orbit coupling rest on a further run, with no atom moved. All the others leave it out.", "The hull is built from a list of measured and predicted phases of these elements, in the same method. Most of those were relaxed by a learned potential and then loosely by DFT, which in a few left the potential's cell as it was.", "In our tests the cohesive energies of 22 transition metals missed by 0.4 eV per atom on average, and a compound carries its elements' errors in proportion.", "The states at the Fermi level are averaged over about 0.1 eV."], "structure": {"cell": {"a": 4.027, "c": 2.943}, "sites": [["Mn", "2e", 0, 0.5, 0.5], ["W", "1a", 0, 0, 0], ["Si", "1c", 0.5, 0.5, 0]], "relaxed_in": "r²SCAN", "before_relaxation": {"source": "a calculated one from the Open Quantum Materials Database", "space_group": "P4/mmm", "cell": {"a": 4.044, "c": 2.969}, "sites": [["Mn", "2e", 0, 0.5, 0.5], ["W", "1a", 0, 0, 0], ["Si", "1c", 0.5, 0.5, 0]]}}, "values": {"formation_energy_eV_per_atom": -0.065, "energy_above_hull_meV_per_atom": 195, "cohesive_energy_eV_per_atom": 4.84, "band_gap_eV": 0.0, "states_at_fermi_level_per_eV_per_atom": 0.24, "unenhanced_sommerfeld_coefficient_mJ_per_K2_per_mol_of_atoms": 0.56, "density_g_per_cm3": 11.19, "volume_Å3_per_atom": 11.94, "magnetic_order": "none", "formation_energy_with_spin_orbit_eV_per_atom": -0.059, "band_gap_with_spin_orbit_eV": 0.0, "states_at_fermi_level_with_spin_orbit_per_eV_per_atom": 0.24, "dimensions_of_bonding": 3, "is_polar": false, "nearest_neighbours_Å": {"Mn–Si": 2.49, "Mn–W": 2.49}, "neighbours": {"Mn": "4 W at 2.49 Å, 4 Si at 2.49 Å and 6 Mn (4 at 2.85 and 2 at 2.94 Å)", "W": "8 Mn at 2.49 Å, 4 Si at 2.85 Å and 2 W at 2.94 Å", "Si": "8 Mn at 2.49 Å and 4 W at 2.85 Å"}, "shortest_distances_of_other_pairs_Å": {"Si–Si": 2.94}, "lowest_mixture_of_other_formulas": [{"formula": "Mn5Si3", "space_group": "P6_3/mcm", "share_of_atoms": 0.5, "formation_energy_eV_per_atom": -0.378, "structure_is_from": "the Materials Project"}, {"formula": "Mn3Si", "space_group": "I4/mmm", "share_of_atoms": 0.25, "formation_energy_eV_per_atom": -0.283, "structure_is_from": "our own calculations"}, {"formula": "W", "share_of_atoms": 0.25}], "energy_above_that_mixture_meV_per_atom": 195}, "notes_on_the_results": {"notes": ["The formation energy is relative to antiferromagnetic δ-Mn (lower in r²SCAN than its usual form), bcc W and diamond Si.", "Another structure of this formula, one built by analogy with a form of WTc₂Si, in space group Fm-3m, lies 68 meV per atom below the crystal. That structure has a formation energy of −0.133 eV per atom and 11.9 Å³ per atom, and is listed with 4 atoms in its primitive cell. On its own mesh of k-points, that structure's gap is zero in r²SCAN.", "This is the lowest state found from 15 collinear starts. With the two compared states relaxed and with the full k-points, the best magnetic state is antiferromagnetic, with moments of up to 2.2 μB, and lies 39 meV per Mn higher.", "Its electrons could fill whole bands, but these overlap the next by at least 1.33 eV."]}, "run_times": {"relaxation_and_ground_state": ["The learned potential PET-OMat, first guess at the structure, which DFT may not use (4 atoms): 8 s on 4 vCPUs (AMD EPYC).", "r²SCAN single point, 20 runs: from 6 s (4 atoms, 180 k-points, spin-polarised) to 41 s (16 atoms, 162 k-points, spin-polarised, light settings) on 4 vCPUs (Intel Xeon), summing to 6.3 min.", "r²SCAN relaxation (4 atoms, 784 k-points, 5 steps): 13 s on 4 vCPUs (Intel Xeon).", "r²SCAN relaxation, 2 runs: 10 s (4 atoms, 4,320 k-points, 4 steps) and 13 s (8 atoms, 384 k-points, spin-polarised, 7 steps) on 16 vCPUs (Intel Xeon).", "r²SCAN single point, 2 runs (4 atoms, spin-polarised, light settings): 18 s (576 k-points) and 19 s (588 k-points) on 4 vCPUs (Intel Xeon).", "r²SCAN single point with band energies (4 atoms, 882 k-points, bands at 397 k-points): 12 s on 4 vCPUs (Intel Xeon).", "r²SCAN single point with density of states (4 atoms, 2,744 k-points): 15 s on 4 vCPUs (Intel Xeon).", "r²SCAN+SOC single point with density of states (4 atoms, 2,744 k-points): 30 s on 16 vCPUs (Intel Xeon).", "Together these used 45 vCPU-minutes."]}}